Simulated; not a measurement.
{"formula": "CsRb2PuF6", "space_group": "P2_1/c", "property": "Bader charges", "method": {"name": "r²SCAN+U (U = 1 eV on Pu), with Bader's analysis of the density", "program": "our DFT code", "known_error": "In our tests on over 100 crystals, our DFT code's and VASP's mean charges of an element differed by 0.01 e in the median, and by about 0.3 e at most, in perchlorates, where our DFT code's match a calculation with all the electrons."}, "notes": ["A Bader charge is not an oxidation state: in a salt it's usually smaller, and in an alloy it also counts how the atoms share the space.", "Our own script averages the atoms' charges, and gives any maximum of the density on a bond between two like atoms of a non-metal or metalloid to those atoms.", "The values leave out spin–orbit coupling.", "The remaining notes are on the crystal's structure and ground state.", "With spin–orbit coupling a gap in r²SCAN+U is usually too narrow, so it needn't be nearer the real one than the gap without.", "r²SCAN+U can choose the wrong magnetic order, or give one to a crystal that really has none."], "caution": "The crystal's structure or ground state is in some doubt; see the notes after the results.", "structure": {"cell": {"a": 6.803, "b": 7.15, "c": 11.487, "beta": 124.01}, "sites": [["Cs", "2a", 0, 0, 0], ["Rb", "4e", 0.2165, 0.0422, 0.7299], ["Pu", "2d", 0.5, 0, 0.5], ["F", "4e", 0.1833, 0.1558, 0.4706], ["F", "4e", 0.2329, 0.748, 0.8969], ["F", "4e", 0.4187, 0.1007, 0.2888]], "relaxed_in": "r²SCAN+U (U = 1 eV on Pu)", "starting_structure": "a calculated one from the Alexandria database"}, "values": {"mean_charges_e": {"Cs": 0.92, "Rb": 0.91, "Pu": 2.28, "F": -0.83}, "mean_basin_volumes_Å3": {"Cs": 37.3, "Rb": 27.4, "Pu": 19.5, "F": 19.0}}, "ground_state": {"method": "r²SCAN+U", "program": "our DFT code", "energy_above_hull_meV_per_atom": 34, "magnetic_order": "ferromagnetic", "kind_of_order_is_decided_in_this_method": false}, "notes_on_the_results": {"notes": ["The basins leave out 3% of the cell, where the density is under 0.001 electrons per bohr³.", "The remaining notes are on the crystal's structure and ground state.", "The ground state's moments on plutonium are the spins alone, without the orbital moments that spin–orbit coupling brings. The real moments on plutonium, and their order, may be quite different, or they may vanish.", "The magnetic order is undecided, since the lowest states are too close to rank with confidence.", "The gap depends on the order: in r²SCAN+U and on the same k-points, another state, with opposed spins and no net moment, has a gap that is 0.06 eV wider."]}, "run_times": {"this_property": ["Our DFT code, r²SCAN+U single point with Bader charges (20 atoms, 96 k-points, spin-polarised): 2.0 min on 16 vCPUs (Intel Xeon)."]}}